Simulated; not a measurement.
{"formula": "CuSe", "space_group": "P6_3/mmc", "property": "relaxed structure and ground state", "method": {"name": "r²SCAN", "program": "VASP 6.6.1", "in_general": "The crystal is relaxed with density functional theory in VASP, a plane-wave PAW code, using r²SCAN, a meta-GGA functional, with spin. DFT starts from a learned potential's guess (PET-MAD or PET-OMat) where that lies near the starting structure, and from the starting structure too where the guess goes far. A few collinear magnetic orders are tried wherever a moment survives, and the relaxation keeps the starting symmetry unless such an order lowers it. All this is at 0 K, for perfectly ordered crystals, without zero-point energy, spin–orbit coupling, a Hubbard U or long-range dispersion forces. VASP gives the energies, forces and stresses, and our own optimiser moves the atoms and the cell, with the stress corrected for the finite cutoff."}, "values": {"volume_Å3_per_atom": 19.86, "density_g_per_cm3": 5.96, "formation_energy_eV_per_atom": -0.186, "cohesive_energy_eV_per_atom": 3.4, "band_gap_eV": 0.0, "magnetic_order": "none"}, "structure": {"cell": {"a": 3.984, "c": 17.338}, "sites": [["Cu", "2c", "1/3", "2/3", 0.25], ["Cu", "4f", "1/3", "2/3", 0.6077], ["Se", "2d", "1/3", "2/3", 0.75], ["Se", "4e", 0, 0, 0.0693]], "relaxed_in": "r²SCAN", "starting_structure": "a calculated one from the Materials Project", "before_relaxation": {"space_group": "P6_3/mmc", "cell": {"a": 4.021, "c": 17.485}, "sites": [["Cu", "2c", "1/3", "2/3", 0.25], ["Cu", "4f", "1/3", "2/3", 0.6077], ["Se", "2d", "1/3", "2/3", 0.75], ["Se", "4e", 0, 0, 0.0695]]}}, "notes_on_the_results": {"notes": ["Relaxed CuSe: space group P6_3/mmc, 12 atoms in the primitive cell, 19.86 Å³ per atom, 5.96 g/cm³", "Neighbours: Cu1 has 3 Se at 2.30 Å [CuSe₃ trigonal plane]. Cu2 has 4 Se (3 at 2.39 and 1 at 2.47 Å) [CuSe₄ tetrahedron, angles 106 to 113°]. Se1 has 5 Cu (3 at 2.30 and 2 at 2.47 Å). Se2 has 3 Cu at 2.39 Å and 1 Se at 2.40 Å. The shortest Cu–Cu distance is 3.37 Å.", "Formation energy: −0.186 eV per atom, from fcc Cu (space group Fm-3m) and trigonal Se (space group P3_121).", "Cohesive energy: 3.40 eV per atom, from free atoms. The elements' own are Cu 3.89, Se 2.53. These all leave out spin–orbit coupling, which usually lowers a free atom's energy more than a bound one's, and so would probably lower the crystal's cohesive energy by up to about 0.06 eV per atom.", "Magnetism: no moments. No lower state came from starting with parallel spins.", "Band gap (r²SCAN): none, so it is a metal. Its electrons could fill whole bands, but these overlap the next by at least 1.59 eV. The density of states at the Fermi level, averaged over about 0.1 eV, is 0.30 per eV per atom."]}, "run_times": {"this_calculation": ["VASP, r²SCAN single point, 4 runs (12 atoms): from 2.0 min (128 k-points, light settings) to 4.9 min (128 k-points, spin-polarised, light settings) on 4 vCPUs (Intel Xeon), summing to 14 min.", "The learned potential PET-OMat, finite-difference Hessian to precondition DFT's relaxation (12 atoms): 9 s on 4 vCPUs (Intel Xeon).", "VASP, r²SCAN relaxation (12 atoms, 128 k-points, 3 steps): 3.5 min on 16 vCPUs (Intel Xeon).", "VASP, r²SCAN single point with band energies (12 atoms, 300 k-points, bands at 66 k-points): 2.0 min on 16 vCPUs (AMD EPYC).", "Together these used 2.4 vCPU-hours."]}}